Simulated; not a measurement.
{"formula": "CuInTeS", "space_group": "I2_12_12_1", "property": "infrared spectrum", "method": {"name": "r²SCAN+rVV10, from the harmonic vibrations at Γ and the Born charges, with the response to a field in r²SCAN", "program": "dft", "known_error": "In our tests of r²SCAN on 200 measured infrared and Raman lines of 41 crystals, half of the frequencies were within 1.6% and nine in ten within 7%, soft ones worst, but no intensity was compared with a measurement."}, "notes": ["By symmetry, the optical modes are 4A, seen in Raman spectra alone; and 5B1 + 6B2 + 6B3, seen in both Raman and infrared spectra.", "Only a few kinds of bond are examined in naming a mode's motion, so it may also stretch others.", "The lines are at their harmonic, transverse frequencies. Stability away from Γ wasn't calculated. Intensities are areas, averaged over directions and for a mole of the formula as it's written. A relative one has the largest as 100, and is null where symmetry forbids the line. Brackets give the direction of the field that is absorbed. Only the main shares of the kinetic energy are given.", "The remaining notes are on the crystal's structure and ground state.", "The ground state's two gaps alone don't show whether spin–orbit coupling has inverted the bands.", "r²SCAN+rVV10 puts Cu's and Ag's filled d levels too high, so such a compound's gap is typically 0.6 to 1.1 eV too narrow, and can close."], "caution": "Some of these results are doubtful; see the notes after them.", "values": {"infrared_active_lines": 17, "strongest_line_cm-1": null}, "structure": {"cell": {"a": 5.834, "b": 5.889, "c": 11.711}, "sites": [["Cu", "4c", 0, 0.25, 0.1512], ["In", "4c", 0, 0.25, 0.6344], ["Te", "4b", 0.25, 0.4557, 0], ["S", "4a", 0.2295, 0, 0.25]], "relaxed_in": "r²SCAN+rVV10", "starting_structure": "a calculated one, made by putting other elements into a structure from the Materials Project or the Crystallography Open Database and relaxing it with the learned potential PET-OMat"}, "ground_state": {"method": "r²SCAN+rVV10", "program": "dft", "energy_above_hull_meV_per_atom": 47, "magnetic_order": "none"}, "notes_on_the_results": {"notes": ["In r²SCAN+rVV10 the least direct gap is only 0.21 eV, under our limit of 0.3 eV, below which the response to a field may not be converged. So the spectrum's numbers are only as calculated, and none but the number of lines counts as a value.", "The second strongest line, at 269 cm⁻¹, is 89% as strong as the strongest, so a small error could make them change places.", "The Born charges, as means over directions and each element's atoms, are 0.90 for Cu, 2.89 for In, −1.57 for Te and −2.22 for S. A line's dipole needn't follow from the mean Born charges, since their principal values run from −2.44 to −0.96 for Te and from −3.05 to −1.55 for S.", "The highest longitudinal wave lies at 292 cm⁻¹.", "Spin–orbit coupling may invert the bands, and these values, which leave it out, could then be far off."]}, "run_times": {"this_property": ["r²SCAN+rVV10 finite-difference Γ-point phonons with their ground state (8 atoms, 200 k-points): 1.7 min on 16 vCPUs (AMD EPYC).", "r²SCAN DFPT permittivity and Born charges with their ground state (8 atoms, 200 k-points, 600-point k-mesh for the density and further k-points of its own for the field's response): 8.3 min on 4 vCPUs (Intel Xeon 6975P-C).", "Together these used 60 vCPU-minutes."]}}